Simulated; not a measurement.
{"material": "AlB2", "structure_type": "space group P6/mmm", "space_group": "P6/mmm (191)", "method": "Plane-wave PAW DFT, on a perfect, fully ordered crystal. r²SCAN, PBEsol and RPBE each relaxed it at 0 K within its space group, and searched its primitive cell for a lower electronic or magnetic state. Each keeps its own lattice. The main method is r²SCAN, whose lattice and moments any further method takes, with no such search. Spin–orbit coupling is left out unless it's named. The linearised Boltzmann equation was solved with harmonic phonons and their couplings from density-functional perturbation theory. It leaves out thermal expansion, anharmonicity, defects, and scattering by other electrons or by spins. A mean resistivity is that of the mean conductivity. A mean free path is the Fermi surface's ρλ over the resistivity, unless it's weighted by the current.", "lab_check": "This method missed its lab check. At room temperature the main method differed from the measured phonon-limited resistivities of 10 compounds by a factor of 1.6 on average (7 too low). Studies of one compound can differ by 70%. It differed from 16 less certain values, most of which include defects' resistance, by a factor of 1.9 on average (15 too low).", "conventional_cell_by_method": {"r²SCAN": {"a_A": 2.9937, "c_A": 3.2691}, "PBEsol": {"a_A": 2.9975, "c_A": 3.2646}, "RPBE": {"a_A": 3.0244, "c_A": 3.3153}}, "primitive_cell_in_r²SCAN": {"vectors_A": [[2.9937, 0.0, 0.0], [-1.4969, 2.5926, 0.0], [0.0, 0.0, 3.2691]], "fractional_sites": [["Al", 0.0, 0.0, 0.0], ["B", 0.3333, 0.6667, 0.5], ["B", 0.6667, 0.3333, 0.5]]}, "by_method": {"r²SCAN": {"resistivity_uohm_cm": {"295 K": {"along a": 4.08, "along c": 3.44, "mean": 3.84}, "373 K": {"along a": 6.1, "along c": 5.09, "mean": 5.72}, "673 K": {"along a": 13.7, "along c": 11.1, "mean": 12.7}}, "at_295_K": {"mean_free_path_nm": {"along a": 27.4, "along c": 19.6}, "current_weighted_mean_free_path_nm": {"along a": 29.9, "along c": 24.6}}, "on_the_0_K_Fermi_surface": {"electron_phonon_coupling": 0.476, "transport_coupling": {"along a": 0.416, "along c": 0.535}, "log_mean_phonon_meV": 47.2, "squared_plasma_energy_eV2": {"along a": 71.3, "along c": 111.0}}}, "PBEsol": {"resistivity_uohm_cm": {"295 K": {"along a": 3.68, "along c": 3.2, "mean": 3.51}, "373 K": {"along a": 5.51, "along c": 4.73, "mean": 5.23}, "673 K": {"along a": 12.4, "along c": 10.4, "mean": 11.6}}, "at_295_K": {"mean_free_path_nm": {"along a": 29.2, "along c": 21.0}, "current_weighted_mean_free_path_nm": {"along a": 31.9, "along c": 26.2}}, "on_the_0_K_Fermi_surface": {"electron_phonon_coupling": 0.427, "transport_coupling": {"along a": 0.371, "along c": 0.473}, "log_mean_phonon_meV": 47.8, "squared_plasma_energy_eV2": {"along a": 70.4, "along c": 106.0}}}, "RPBE": {"resistivity_uohm_cm": {"295 K": {"along a": 4.03, "along c": 3.56, "mean": 3.86}, "373 K": {"along a": 5.98, "along c": 5.2, "mean": 5.69}, "673 K": {"along a": 13.3, "along c": 11.2, "mean": 12.5}}, "at_295_K": {"mean_free_path_nm": {"along a": 26.9, "along c": 18.8}, "current_weighted_mean_free_path_nm": {"along a": 29.3, "along c": 23.7}}, "on_the_0_K_Fermi_surface": {"electron_phonon_coupling": 0.451, "transport_coupling": {"along a": 0.389, "along c": 0.512}, "log_mean_phonon_meV": 45.4, "squared_plasma_energy_eV2": {"along a": 69.4, "along c": 106.0}}}}, "mean_resistivity_at_295_K": {"range_across_methods_as_percent_of_their_mean": 9.5, "over_copper's_in_the_same_functional": {"r²SCAN": 2.32, "PBEsol": 2.16, "RPBE": 2.07}}, "convergence_in_r²SCAN_at_295_K": {"meshes": {"electrons": [25, 25, 20], "phonons": [5, 5, 4], "scattering": [24, 24, 20]}, "compared_with": {"electrons": [35, 35, 30], "phonons": [7, 7, 6], "scattering": [34, 34, 28]}, "largest_change_of_the_resistivity_along_an_axis_percent": 0.1}, "run_times": ["r²SCAN relaxation of the crystal, with a search for lower electronic states, in the DFT code (3 atoms): 13 s on 32 vCPUs (AMD EPYC).", "PBEsol relaxation of the crystal, with a search for lower electronic states, in the DFT code (3 atoms): 26 s on 32 vCPUs (AMD EPYC).", "RPBE relaxation of the crystal, with a search for lower electronic states, in the DFT code (3 atoms): 14 s on 32 vCPUs (Intel Xeon).", "r²SCAN phonons and phonon-limited resistivity, in the DFT code, 2 runs (3 atoms): 131 to 146 s each on 32 vCPUs (AMD EPYC).", "PBEsol phonons and phonon-limited resistivity, in the DFT code (3 atoms): 36 s on one H100.", "RPBE phonons and phonon-limited resistivity, in the DFT code (3 atoms): 34 s on one H100.", "PBEsol phonons and phonon-limited resistivity, in the DFT code (3 atoms): 286 s on 32 vCPUs (Intel Xeon).", "RPBE phonons and phonon-limited resistivity, in the DFT code (3 atoms): 89 s on 32 vCPUs (AMD EPYC).", "r²SCAN phonons and phonon-limited resistivity, in the DFT code (3 atoms): 96 s on one H100."]}